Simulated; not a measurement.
{"material": "amorphous Al₅₂Ca₃₅Si₁₃ oxide", "family": "silicate glasses and oxynitrides", "design": {"base": "Al", "second": "Ca", "second_percent": 35, "third": "Si", "third_percent": 13, "fourth": null, "fourth_percent": 0, "nitrogen": 0}, "nominal_atomic_percent": {"Al": 21.76, "Ca": 14.64, "O": 58.16, "Si": 5.44}, "method": "One cell of this glass, which learned potentials quenched from the melt and DFT then relaxed. One cell's values scatter about the glass's. Springs kept the hot anions from pairing. So fast a quench leaves more disorder than a real glass has, and the composition may really crystallise or unmix. VASP then calculated the cells in r²SCAN+rVV10 at one k-point, without spin. A cell counts as relaxed if no force is over 0.15 eV/Å. A learned potential proposes how the ions follow a strain or a field, and directions in which it slides are pinned. That can leave one cell's modulus a fifth too high. The moduli are Voigt's averages, an upper bound. Neighbours are counted within 1.32 times the cation's usual distance to its three nearest anions, and their means are over the cations. The mean bond length averages each kind of bond's median. The formation energy is from the elements' crystals and molecules, whose runs had their own cutoff and k-meshes, with no correction. The electrons' responses are plain r²SCAN's. The spectrum is of independent electrons on a finer mesh, with the empty bands raised by HSE06's shift. Tauc's line is fitted where α is 30,000 to 200,000 per cm, and no gap is given where it ends well below the cells' lowest transitions. The index is at 633 nm, from ε∞ in a finite field, with that spectrum's dispersion.", "check_against_measurements": {"summary": "Against measurements on dense films and bulk glasses of oxides and oxynitrides, this method's mean error, and its root-mean-square error in a change, were: density 1% low and 5% (45 cases); Young's modulus 18% low and 21% (29 cases); index 1% high and 3% (34 cases); dielectric constant κ 3% low and 37% (76 cases); Tauc gap 13% low and 23% (31 cases, and 1 with no value). Over amorphous materials of all sorts, they were 1% high and 2% for 50 bond lengths, and 1% high and 13% for 53 coordination numbers. No formation energy or thermal conductivity was compared.", "properties": {"density": {"bar": "met", "least_change_taken_as_resolved": "12%"}, "Young's modulus": {"bar": "missed, with an error in a change of 21% (23% among films), against a bar of 11% and 64% for predicting no change", "least_change_taken_as_resolved": "26%"}, "refractive index": {"bar": "missed, with an error in a change of 4.1% among films, against a bar of 3.5% and 19% for predicting no change", "least_change_taken_as_resolved": "7%"}, "dielectric constant κ": {"bar": "missed, with an error in a change of 37% (45% among films), against a bar of 15% and 90% for predicting no change", "least_change_taken_as_resolved": "45%"}, "Tauc gap": {"bar": "missed, with an error in a change of 23%, against a bar of 9% and 39% for predicting no change", "least_change_taken_as_resolved": "26%"}, "mean bond length": {"bar": "missed, with an error in a change of 2.7% among films, against a bar of 2% and 22% for predicting no change", "least_change_taken_as_resolved": "4%"}, "mean coordination number": {"bar": "missed, with an error in a change of 13% (15% among films), against a bar of 10% and 69% for predicting no change", "least_change_taken_as_resolved": "17%"}}}, "atoms_in_the_cell": {"Al": 22, "Ca": 15, "O": 58, "Si": 5}, "density_g_per_cm3": 2.869, "youngs_modulus_gpa": 94.393, "mean_coordination": 4.762, "mean_bond_length_angstrom": 2.027, "formation_energy_ev_per_atom": -3.267, "static_dielectric_constant": 9.202, "refractive_index": 1.66, "tauc_gap_ev": 5.768, "bulk_modulus_gpa": 71.264, "shear_modulus_gpa": 36.894, "electronic_dielectric_constant": 2.708, "hse06_gap_between_levels_at_gamma_ev": 5.351, "failures": [], "structure_from_the_learned_potential": {"cubic_cell_side_angstrom": 10.955, "positions_angstrom": {"Al": [[10.717, 0.108, 1.217], [1.437, 6.434, 10.878], [5.055, 2.22, 1.189], [0.805, 5.169, 2.543], [1.467, 4.308, 5.339], [8.899, 10.203, 8.23], [1.065, 3.336, 9.575], [6.468, 4.465, 2.01], [9.824, 1.991, 7.957], [3.986, 6.66, 9.11], [0.293, 9.942, 3.724], [7.067, 2.617, 7.306], [6.874, 5.478, 9.089], [4.849, 8.246, 6.392], [7.548, 8.325, 10.283], [1.831, 2.242, 1.442], [9.044, 8.595, 3.181], [5.27, 3.577, 9.69], [7.723, 7.617, 7.256], [3.207, 0.999, 10.084], [5.111, 10.134, 0.961], [10.208, 8.608, 6.213]], "Ca": [[5.853, 7.78, 3.368], [0.76, 6.598, 8.033], [9.3, 5.042, 6.155], [3.64, 10.575, 4.083], [1.93, 7.357, 4.816], [6.971, 10.453, 5.551], [2.449, 8.869, 1.28], [10.06, 2.51, 3.158], [8.524, 2.578, 10.546], [7.832, 0.199, 2.272], [5.954, 5.549, 5.554], [3.87, 4.173, 3.476], [5.338, 10.128, 8.713], [4.237, 1.393, 6.656], [1.577, 10.333, 7.644]], "O": [[2.245, 0.738, 5.639], [10.246, 5.095, 3.469], [0.18, 7.461, 10.141], [4.526, 9.251, 2.346], [10.8, 0.437, 4.569], [7.901, 5.605, 4.465], [10.345, 2.993, 9.292], [5.895, 0.707, 1.369], [8.717, 7.082, 2.427], [0.973, 8.457, 6.602], [8.206, 4.496, 2.027], [4.539, 3.427, 8.009], [10.029, 9.893, 2.397], [5.905, 3.058, 3.003], [0.557, 9.927, 0.126], [1.854, 9.257, 3.509], [5.47, 5.634, 2.797], [9.42, 7.235, 6.973], [3.618, 10.57, 0.129], [7.923, 1.665, 4.026], [0.589, 2.836, 5.003], [0.147, 1.162, 7.093], [3.161, 3.953, 5.871], [9.028, 9.902, 6.512], [7.533, 9.36, 3.527], [7.617, 6.614, 10.119], [6.967, 3.604, 8.948], [2.909, 7.258, 10.356], [6.597, 8.069, 5.988], [4.519, 2.132, 10.381], [5.163, 5.408, 9.616], [1.07, 0.823, 2.123], [1.933, 3.263, 8.047], [8.763, 2.935, 6.944], [5.385, 1.061, 4.567], [0.801, 3.578, 1.846], [8.802, 0.859, 8.858], [9.034, 9.049, 10.875], [7.185, 5.912, 7.439], [10.302, 8.514, 4.445], [9.453, 1.311, 1.157], [1.947, 5.17, 3.874], [10.475, 9.55, 8.734], [3.486, 2.507, 1.968], [0.559, 5.429, 6.232], [6.042, 3.62, 0.524], [4.213, 7.163, 5.174], [6.35, 3.233, 5.682], [3.34, 0.363, 8.494], [7.602, 8.939, 8.538], [6.38, 1.012, 7.423], [3.051, 5.72, 7.9], [1.294, 6.568, 1.639], [6.177, 9.244, 10.849], [1.233, 4.97, 10.051], [4.589, 9.938, 6.151], [1.808, 2.02, 10.601], [4.689, 7.942, 8.135]], "Si": [[0.748, 1.318, 5.581], [6.452, 2.248, 4.337], [10.519, 8.938, 10.244], [3.17, 4.143, 7.522], [8.754, 5.618, 3.093]]}}, "structure_relaxed_by_dft": {"cubic_cell_side_angstrom": 10.942, "positions_angstrom": {"Al": [[10.72, 0.115, 1.215], [1.431, 6.428, 10.874], [5.053, 2.224, 1.197], [0.796, 5.16, 2.545], [1.467, 4.3, 5.332], [8.883, 10.194, 8.22], [1.067, 3.331, 9.569], [6.459, 4.464, 1.991], [9.808, 1.992, 7.956], [3.981, 6.651, 9.11], [0.296, 9.93, 3.718], [7.055, 2.618, 7.29], [6.869, 5.471, 9.083], [4.837, 8.233, 6.384], [7.536, 8.317, 10.275], [1.825, 2.241, 1.45], [9.036, 8.584, 3.163], [5.268, 3.566, 9.678], [7.718, 7.61, 7.244], [3.198, 0.998, 10.072], [5.099, 10.126, 0.962], [10.198, 8.598, 6.201]], "Ca": [[5.838, 7.768, 3.359], [0.759, 6.601, 8.019], [9.301, 5.033, 6.137], [3.628, 10.558, 4.08], [1.934, 7.341, 4.805], [6.962, 10.438, 5.527], [2.456, 8.852, 1.29], [10.028, 2.507, 3.163], [8.515, 2.578, 10.544], [7.829, 0.183, 2.236], [5.94, 5.544, 5.564], [3.871, 4.18, 3.477], [5.333, 10.124, 8.683], [4.231, 1.396, 6.638], [1.59, 10.321, 7.631]], "O": [[2.237, 0.73, 5.632], [10.234, 5.09, 3.491], [0.185, 7.455, 10.128], [4.52, 9.243, 2.35], [10.772, 0.429, 4.571], [7.881, 5.621, 4.462], [10.332, 2.996, 9.286], [5.889, 0.708, 1.366], [8.723, 7.071, 2.404], [0.978, 8.455, 6.583], [8.199, 4.478, 2.041], [4.548, 3.419, 7.994], [10.022, 9.886, 2.389], [5.896, 3.051, 2.976], [0.566, 9.922, 0.123], [1.854, 9.237, 3.504], [5.459, 5.632, 2.776], [9.414, 7.221, 6.962], [3.603, 10.565, 0.145], [7.908, 1.652, 4.004], [0.582, 2.831, 5.002], [0.142, 1.157, 7.097], [3.159, 3.939, 5.862], [9.004, 9.878, 6.504], [7.52, 9.344, 3.506], [7.616, 6.604, 10.115], [6.961, 3.604, 8.926], [2.913, 7.244, 10.365], [6.586, 8.065, 5.983], [4.509, 2.131, 10.373], [5.157, 5.4, 9.612], [1.081, 0.817, 2.14], [1.938, 3.247, 8.044], [8.753, 2.931, 6.929], [5.363, 1.06, 4.549], [0.785, 3.57, 1.85], [8.787, 0.861, 8.859], [9.02, 9.052, 10.859], [7.175, 5.911, 7.434], [10.285, 8.504, 4.434], [9.453, 1.318, 1.158], [1.945, 5.16, 3.87], [10.463, 9.541, 8.714], [3.48, 2.516, 1.968], [0.567, 5.419, 6.235], [6.046, 3.612, 0.509], [4.208, 7.143, 5.165], [6.339, 3.228, 5.661], [3.346, 0.36, 8.484], [7.594, 8.922, 8.53], [6.376, 1.005, 7.401], [3.054, 5.71, 7.895], [1.272, 6.568, 1.649], [6.168, 9.239, 10.84], [1.244, 4.962, 10.048], [4.578, 9.927, 6.143], [1.797, 2.013, 10.594], [4.682, 7.93, 8.127]], "Si": [[0.736, 1.311, 5.58], [6.436, 2.242, 4.315], [10.509, 8.935, 10.229], [3.171, 4.132, 7.514], [8.744, 5.615, 3.092]]}}, "run_times": ["melt and quench on the learned potential PET-MAD-S 1.6 (with VASP's single points, to correct its pressure), 6 runs (100 to 103 atoms): 6,328 to 8,104 s each on 4 vCPUs (AMD EPYC).", "r²SCAN+rVV10 relaxation in VASP, 6 runs (100 to 103 atoms): 251 to 559 s each on 16 vCPUs (AMD EPYC, Intel Xeon).", "r²SCAN response to a field in VASP, 4 runs (100 to 103 atoms): 1,422 to 1,645 s each on 16 vCPUs (AMD EPYC).", "r²SCAN+rVV10 force constants in VASP, 4 runs (100 to 103 atoms): 692 to 1,077 s each on 16 vCPUs (AMD EPYC, Intel Xeon).", "r²SCAN+rVV10 elastic constants in VASP, 6 runs (100 to 103 atoms): 770 to 1,241 s each on 16 vCPUs (AMD EPYC, Intel Xeon).", "HSE06 levels in VASP, 4 runs (100 to 103 atoms): 126 to 193 s each on 16 vCPUs (AMD EPYC, Intel Xeon).", "r²SCAN optical spectrum in VASP, 4 runs (100 to 103 atoms): 624 to 842 s each on 16 vCPUs (AMD EPYC)."]}